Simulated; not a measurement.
{"formula": "MgFeRh2", "space_group": "P4/mmm", "property": "magnetic ground state among collinear orders", "method": {"name": "r²SCAN", "program": "dft", "known_error": "On metals of V to Ni other than oxides and halides in our tests, it told rightly whether a magnet has a net moment or is an antiferromagnet in 82 of 96, made strong magnets' net moments 14% too large on average, and gave moments to 13 of 22 that have no magnetic order. Its competing phases and elements may have used any of our builds. Put on one zero, their energies agreed within 0.13 meV per atom in nine of ten, but about one magnetic run in fifty ended in another state."}, "notes": ["The moments are spins alone, and a site's is that within a sphere whose radius is about 0.4 of its atom's shortest bond.", "The polarisation is averaged over about 0.1 eV.", "Moments that are too large can reverse the polarisation's sign, as they do in iron.", "r²SCAN puts the magnetic metals Cr, Fe and Co too low in energy beside many of their compounds, so one that has been made can seem unstable, most of all where that element is among its competing phases.", "In our tests r²SCAN made most magnetic metals' net moments too large, a few by over half. A weak moment can be several times too large, and even a large one may not be real."], "caution": "Some of these results are doubtful; see the notes after them.", "values": {"magnetic_order": "ferromagnetic", "kind_of_order_is_decided_in_this_method": true, "net_moment_μB_per_formula_unit": 4.41, "magnetisation_T": 0.93, "site_moments_μB": {"Mg": -0.05, "Fe": 3.44, "Rh": 0.63}, "spin_polarisation_at_fermi_level_percent": 15, "list_of_orders": [{"order": "parallel spins", "energy_meV_per_magnetic_atom": 0}, {"order": "spins opposed in half of the Fe–Fe pairs at 3.02 Å and none at 4.29 Å", "energy_meV_per_magnetic_atom": 41}, {"order": "spins opposed in none of the Fe–Fe pairs at 3.02 Å and all at 4.29 Å", "energy_meV_per_magnetic_atom": 45}, {"order": "spins opposed in all of the Fe–Fe pairs at 3.02 Å and none at 4.29 Å", "energy_meV_per_magnetic_atom": 56}]}, "structure": {"cell": {"a": 4.288, "c": 3.02}, "sites": [["Mg", "1a", 0, 0, 0], ["Fe", "1c", 0.5, 0.5, 0], ["Rh", "2e", 0, 0.5, 0.5]], "relaxed_in": "r²SCAN", "starting_structure": "a calculated one from the Open Quantum Materials Database"}, "ground_state": {"method": "r²SCAN", "program": "dft", "energy_above_hull_meV_per_atom": 33}, "notes_on_the_results": {"notes": ["By their coarse meshes of k-points, the list's energies can be several meV off.", "The crystal lies 33 meV per atom above another structure of this formula, one from OQMD in space group P4/mmm too but with its atoms arranged differently.", "This is the lowest state found from 11 collinear starts. The list's distances and energies, per Fe, are from rougher runs with fewer k-points, on the structure relaxed from parallel spins. With the two compared states relaxed and with the full k-points, the best other state (spins opposed in none of the pairs at 3.02 Å and all at 4.29 Å) lies 42 meV per Fe higher. The list leaves out further states, from +115 up."]}}